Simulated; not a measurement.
{"formula": "LaNbRuGe2", "space_group": "I-4m2", "property": "electric field gradients and quadrupole couplings", "method": {"name": "r²SCAN", "program": "dft", "known_error": "In our tests on 74 crystals, 83 quadrupole couplings of various elements lay typically 10% from the measured ones, and within 25% four times in five, though small ones can be far off."}, "notes": ["The gradients are for atoms at rest. Vzz is the tensor's principal value of largest size. A coupling is the size of eQVzz/h, for the isotope's tabulated quadrupole moment Q (Stone, IAEA, INDC(NDS)-0833, 2021)."], "caution": "Some of these results are doubtful; see the notes after them.", "structure": {"cell": {"a": 4.14, "c": 11.536}, "sites": [["La", "2a", 0, 0, 0], ["Nb", "2c", 0, 0.5, 0.25], ["Ru", "2d", 0, 0.5, 0.75], ["Ge", "4e", 0, 0, 0.3842]], "relaxed_in": "r²SCAN", "starting_structure": "a calculated one from the Alexandria database"}, "values": {"sites": {"La": {"Vzz_1e21_V_per_m2": -9.07, "asymmetry": 0.0, "isotope": "139La", "quadrupole_coupling_size_MHz": 45.2, "highest_NQR_line_MHz": 9.69}, "Nb": {"Vzz_1e21_V_per_m2": 2.59, "asymmetry": 0.0, "Vzz_axis": "along c", "isotope": "93Nb", "quadrupole_coupling_size_MHz": 20.0, "highest_NQR_line_MHz": 3.34}, "Ru": {"Vzz_1e21_V_per_m2": 6.68, "asymmetry": 0.0, "isotope": "101Ru", "quadrupole_coupling_size_MHz": 74.3, "highest_NQR_line_MHz": 22.3}, "Ge": {"Vzz_1e21_V_per_m2": -8.82, "asymmetry": 0.99, "isotope": "73Ge", "quadrupole_coupling_size_MHz": 41.8, "highest_NQR_line_MHz": 6.38}}}, "ground_state": {"method": "r²SCAN", "program": "dft", "energy_above_hull_meV_per_atom": 103, "magnetic_order": "none"}, "notes_on_the_results": {"notes": ["By Löwdin's projections, Nb's d orbitals hold 4.26 electrons, and dxy + dx²−y² − (dxz + dyz)/2 − dz² is −0.09, with z along the axis of Vzz. These counts move charge from anions to cations, so they compare only between sites with like neighbours, and to about 0.03 electron. A positive imbalance makes Vzz more positive, but uneven p orbitals, which aren't counted, often outweigh it.", "At La, Ru and Ge, a coarser mesh of k-points may change the gradient by up to a quarter, or by 0.04 × 10²¹ V/m² where it is small.", "Where the asymmetry is near 1, Vzz's sign and axis say little."]}, "run_times": {"this_property": ["r²SCAN single point with electric field gradients, 2 runs (5 atoms): 40 s (1,944 k-points) and 41 s (4,000 k-points) on 4 vCPUs (AMD EPYC).", "r²SCAN single point (5 atoms, 864 k-points): 17 s on 4 vCPUs (AMD EPYC).", "Together these used 6.5 vCPU-minutes."]}}